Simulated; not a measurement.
{"formula": "BaNi2In", "space_group": "Pmma", "property": "orbital make-up of the electronic states", "method": {"name": "r²SCAN, with Löwdin's projections of the states", "program": "our DFT code", "known_error": "In our tests on 61 crystals, our DFT code and VASP agreed within 0.05 eV on a centre and 1 point on a share nine times in ten, but another choice of orbitals often changes a share by 10 to 60% of itself, and typically moves a centre by 0.1 eV, or by 0.3 for an early metal's d and 0.7 for a metal's p."}, "notes": ["Our DFT code projects the states on free atoms' orbitals, made orthogonal by Löwdin's method, and our own script averages over energy, so counts and shares are approximate.", "A shell's centre is the mean energy of the middle 80% of its filled states, over all its element's atoms, and its marks are the means around their 10% and 90% points. Its count includes its share of the bonds, so a formally empty shell has one too.", "Energies are from the Fermi level, and states are counted down to −12 eV, or −17 for Ba 5p, In 5s and In 5p. A shell may have gaps between its marks, so its centre is a mean and needn't be a level. Weight in a distant band can pull a mark far out, and the centre too.", "Densities of states are of both spins, and are converged to about 5%, except beside narrow peaks and in dips. Those at the Fermi level are averaged over about 0.1 eV, so beside a steep edge they take in its tail.", "The rest of the states lies in shells that aren't named, such as most elements' outer s, or in no orbital, as between the atoms. Most metals' empty p shells aren't projected on, so their neighbours' counts and shares take in part of that weight.", "The empty d shell of Ba is projected on for the shares, and not for the counts.", "The d shell of Ba is wide enough to take in part of the neighbours' states, so its weight at the Fermi level can be too high.", "These states are calculated without spin–orbit coupling, which would split Ba 5p and In 5p."], "values": {"filled_shells": {"Ba 5p": {"electrons_per_atom": 5.9, "centre_eV": -13.71, "lower_mark_eV": -14.0, "upper_mark_eV": -13.1}, "Ni 3d": {"electrons_per_atom": 8.9, "centre_eV": -1.56, "lower_mark_eV": -2.7, "upper_mark_eV": -0.6}, "In 5s": {"electrons_per_atom": 1.6, "centre_eV": -5.6, "lower_mark_eV": -7.2, "upper_mark_eV": -2.4}, "In 5p": {"electrons_per_atom": 2.6, "centre_eV": -2.12, "lower_mark_eV": -6.5, "upper_mark_eV": -0.4}}, "states_at_the_fermi_level_per_eV_per_atom": 0.77, "mean_states_per_eV_per_atom_in_ranges_from_the_fermi_level": {"−1.5 to 0 eV": 1.6, "−0.3 to 0 eV": 0.85, "0 to 0.3 eV": 0.74, "0 to 1.5 eV": 0.66}, "shares_at_the_fermi_level_percent": {"Ni 3d": 54, "In 5p": 21, "Ba 5d": 15, "In 5s": 1, "the rest": 9}, "states_at_the_fermi_level_per_eV_per_atom_of_its_element": {"Ba 5d": 0.46, "Ni 3d": 0.84, "In 5s": 0.032, "In 5p": 0.66}}, "structure": {"cell": {"a": 5.501, "b": 4.074, "c": 7.867}, "sites": [["Ba", "2e", 0.25, 0, 0.3093], ["Ni", "2b", 0, 0.5, 0], ["Ni", "2e", 0.25, 0, 0.9366], ["In", "2f", 0.25, 0.5, 0.722]], "relaxed_in": "r²SCAN", "starting_structure": "a calculated one from the Open Quantum Materials Database"}, "ground_state": {"method": "r²SCAN", "program": "our DFT code", "energy_above_hull_meV_per_atom": 137, "magnetic_order": "none"}, "notes_on_the_results": {"notes": ["Within 1.5 eV of the Fermi level the density of states, per eV and atom and averaged over about 0.1 eV, is highest (2.76) at −0.75 eV. It stays above half of that from −1.18 to −0.53 eV. Within 1.5 eV of the Fermi level it is lowest (0.56) at the upper end of that range."]}, "run_times": {"this_property": ["Our DFT code, r²SCAN single point with density of states, 2 runs (8 atoms, 315 k-points, 1,728-point k-mesh for the density of states): 35 to 53 s each on 16 vCPUs (Intel Xeon).", "Of these, the runs added for the analysis of the shells (methods run: r²SCAN) used 9.3 vCPU-minutes.", "Of these, the runs added for the analysis of the Fermi level (methods run: r²SCAN) used 14 vCPU-minutes.", "A calculation may also rest on runs that weren't added for it."]}}